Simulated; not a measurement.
{"material": "amorphous Ge₆₀Ta₄₀ oxide", "nominal_atomic_percent": {"Ge": 18.75, "O": 68.75, "Ta": 12.5}, "how_its_cells_were_made": "The learned potential PET-MAD-S 1.6 cooled 6 melts of about 96 atoms (starting temperature 3800 to 4400 K) at 85 to 97 K/ps, with its pressure corrected to DFT's, to 45% of their starting temperature, and then to 300 K in a few ps. VASP, in r²SCAN+rVV10 without spin, then relaxed each glass's atoms and volume at 0 K. Springs kept the hot anions from pairing. So fast a quench leaves more disorder than a real glass has, and the composition may really crystallise or unmix.", "cell": "Number 4 of 6. One cell's values scatter about the glass's.", "atoms_in_the_cell": {"Ge": 18, "O": 66, "Ta": 12}, "structure": {"method": "A learned potential's quench, last relaxed in r²SCAN+rVV10 by our DFT code.", "cubic_cell_side_angstrom": 11.233, "positions_angstrom": {"Ge": [[8.34, 5.52, 3.17], [0.31, 4.44, 7.35], [3.74, 6.57, 9.63], [6.08, 4.7, 5.53], [1.95, 9.16, 6.24], [7.75, 3.4, 10.66], [1.82, 3.51, 4.63], [8.65, 8.25, 4.4], [8.69, 5.98, 9.23], [2.98, 0.84, 0.19], [8.87, 2.1, 1.81], [4.12, 9.6, 0.03], [5.14, 8.58, 8.29], [3.3, 5.39, 3.07], [9.06, 5.79, 6.24], [4.86, 3.11, 7.98], [1.73, 0.79, 3.06], [11.17, 9.82, 4.0]], "O": [[6.66, 10.72, 2.57], [5.62, 3.66, 4.28], [3.06, 4.73, 4.7], [7.79, 5.24, 5.05], [11.18, 7.96, 10.67], [5.14, 8.96, 6.45], [8.21, 6.56, 7.61], [7.5, 4.82, 9.68], [9.82, 4.36, 6.86], [1.11, 4.1, 3.11], [10.59, 2.29, 2.12], [5.33, 6.25, 5.66], [7.61, 2.5, 2.9], [6.78, 11.14, 10.39], [2.88, 10.7, 3.21], [2.83, 10.63, 10.45], [3.59, 4.15, 8.48], [4.66, 10.29, 8.47], [1.68, 8.47, 7.84], [3.11, 8.66, 1.13], [8.51, 7.14, 10.55], [10.13, 8.36, 8.26], [4.38, 0.01, 1.0], [4.63, 9.13, 3.34], [2.05, 6.51, 2.5], [9.49, 9.58, 3.66], [5.83, 9.21, 0.47], [2.38, 1.92, 4.21], [4.64, 6.85, 8.15], [1.76, 1.26, 1.38], [9.72, 7.02, 5.23], [6.89, 5.13, 2.36], [6.91, 8.04, 4.31], [0.17, 0.26, 3.61], [3.07, 2.33, 10.52], [8.42, 2.24, 9.53], [6.4, 3.1, 0.49], [2.81, 10.65, 6.41], [1.97, 6.28, 9.54], [1.11, 4.11, 0.34], [8.49, 0.67, 0.94], [10.4, 5.77, 9.19], [0.88, 8.8, 2.93], [0.33, 9.45, 5.66], [0.64, 6.16, 7.16], [2.86, 8.21, 5.03], [5.81, 2.25, 9.16], [8.82, 9.2, 0.91], [4.16, 4.29, 2.05], [8.38, 9.18, 6.0], [6.47, 0.5, 7.21], [5.13, 0.07, 4.95], [9.07, 3.52, 0.63], [8.8, 7.19, 2.78], [9.73, 4.53, 3.24], [3.81, 5.26, 10.78], [8.71, 10.89, 8.38], [4.17, 8.28, 9.98], [4.06, 1.81, 7.08], [0.96, 3.76, 8.82], [4.92, 1.75, 2.69], [0.94, 3.4, 6.09], [6.13, 3.92, 7.07], [10.39, 5.86, 1.1], [6.88, 8.64, 8.64], [4.29, 6.84, 3.34]], "Ta": [[5.88, 3.39, 2.35], [8.51, 9.15, 7.81], [7.34, 10.34, 0.85], [4.6, 0.04, 6.8], [11.03, 4.13, 1.77], [2.74, 8.29, 2.9], [0.47, 7.3, 8.75], [4.88, 11.16, 3.12], [5.13, 7.92, 4.83], [7.22, 0.9, 8.91], [2.36, 4.05, 10.11], [9.81, 7.56, 0.59]]}}, "density": {"method": "The volume that VASP's r²SCAN+rVV10 gave after the learned potential's quench.", "known_error": "It was 4% from the measured density (root mean square) in 45 oxide glasses and dense films.", "g_per_cm3": 5.31}, "thermal_conductivity": {"method": "Calculated by the harmonic theory of Allen and Feldman, in r²SCAN+rVV10 without spin, by our plane-wave PAW DFT code. That relaxed the cell's atoms again at its volume, to 0.003 eV/Å, and found its force constants by perturbation theory, at 500 eV and Γ. They were interpolated to 4×4×4 wavevectors, with the long-ranged forces of the Born charges. A mode's diffusivity sums its couplings to the others by the heat flux, and we gave that sum's delta function a Gaussian's standard deviation of 1.2 meV, which is four spacings of the lower half of the modes. The modes have Bose–Einstein statistics, and the structure is frozen at every temperature. Anharmonicity, the long free paths of sound waves, any electrons' heat and a film's interfaces are left out.", "known_error": "It usually reads low, and it failed its check on films. For about 55 bulk oxide glasses at room temperature, it gave a median 0.8 of the measured value, and 0.65 to 1.1 for eight in ten. About a quarter of those were measured as diffusivities, which we multiplied by our own heat capacities. For 19 oxide and nitride films the median was 0.8 too, but that range was 0.5 to 1.6, and it predicted the changes between one laboratory's films no better than assuming none. In–Zn and In–Ga–Zn oxides read 0.45 to 0.75, and no oxide of Hf or Zr could be checked. Other temperatures are nearly unchecked, and the cold values can be much lower still, as Si₃N₄'s was at 100 K.", "at_300_k_w_per_m_k": 0.535, "along_x_y_and_z_at_300_k_w_per_m_k": [0.505, 0.556, 0.542], "by_temperature_w_per_m_k": {"100 K": 0.306, "150 K": 0.396, "200 K": 0.457, "250 K": 0.501, "300 K": 0.535, "400 K": 0.58, "500 K": 0.608, "600 K": 0.626}}, "dielectric_response": {"method": "Perturbation theory in r²SCAN+rVV10 by our DFT code, on a shifted 2×2×2 mesh, with the ions' part from the harmonic modes at Γ. One soft mode can dominate that part in a cell.", "known_error": "These weren't themselves checked against measurements. In 356 oxide cells both constants were a median 2% above those of a method in VASP, whose static constant erred by about 25% against measured oxides. That one was 1.6 to 1.8 times too high for five of nine films with much La or Zr, and only 0.4 to 0.6 of the four highest measured constants, those of Nb₂O₅, SrTa₂O₆, LaLuO₃ and a bismuth borate.", "electronic_dielectric_constant": 3.34, "static_dielectric_constant": 10.0, "mean_born_charges_e": {"Ge": 3.61, "O": -2.05, "Ta": 5.88}}, "run_times": ["r²SCAN+rVV10 relaxation, perturbation theory with a field and Allen–Feldman sums in our DFT code (96 atoms): 556 s on 16 vCPUs (AMD EPYC)."]}